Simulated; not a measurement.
{"formula": "HfTiPt6", "space_group": "P4/mmm", "property": "orbital make-up of the electronic states", "method": {"name": "r²SCAN, with Löwdin's projections of the states", "program": "our DFT code", "known_error": "In our tests on 61 crystals, our DFT code and VASP agreed within 0.05 eV on a centre and 1 point on a share nine times in ten, but another choice of orbitals often changes a share by 10 to 60% of itself, and typically moves a centre by 0.1 eV, or by 0.3 for an early metal's d and 0.7 for a metal's p."}, "notes": ["Our DFT code projects the states on free atoms' orbitals, made orthogonal by Löwdin's method, and our own script averages over energy, so counts and shares are approximate.", "A shell's centre is the mean energy of the middle 80% of its filled states, over all its element's atoms, and its marks are the means around their 10% and 90% points. Its count includes its share of the bonds, so a formally empty shell has one too.", "Energies are from the Fermi level, and states are counted down to −12 eV, or −17 for Hf 5d and Ti 3d. A shell may have gaps between its marks, so its centre is a mean and needn't be a level. Weight in a distant band can pull a mark far out, and the centre too.", "Densities of states are of both spins, and are converged to about 5%, except beside narrow peaks and in dips. Those at the Fermi level are averaged over about 0.1 eV, so beside a steep edge they take in its tail.", "The rest of the states lies in shells that aren't named, such as most elements' outer s, or in no orbital, as between the atoms. Most metals' empty p shells aren't projected on, so their neighbours' counts and shares take in part of that weight.", "These states are calculated without spin–orbit coupling, which would split Hf 5d and Pt 5d."], "structure": {"cell": {"a": 3.967, "c": 7.923}, "sites": [["Hf", "1a", 0, 0, 0], ["Ti", "1b", 0, 0, 0.5], ["Pt", "1c", 0.5, 0.5, 0], ["Pt", "1d", 0.5, 0.5, 0.5], ["Pt", "4i", 0, 0.5, 0.2561]], "relaxed_in": "r²SCAN", "starting_structure": "a calculated one from the Alexandria database"}, "values": {"filled_shells": {"Hf 5d": {"electrons_per_atom": 2.9, "centre_eV": -4.52, "lower_mark_eV": -7.1, "upper_mark_eV": -1.8}, "Ti 3d": {"electrons_per_atom": 2.7, "centre_eV": -3.63, "lower_mark_eV": -6.6, "upper_mark_eV": -1.4}, "Pt 5d": {"electrons_per_atom": 8.9, "centre_eV": -4.24, "lower_mark_eV": -6.6, "upper_mark_eV": -1.8}}, "states_at_the_fermi_level_per_eV_per_atom": 0.14, "mean_states_per_eV_per_atom_in_ranges_from_the_fermi_level": {"−1.5 to 0 eV": 0.4, "−0.3 to 0 eV": 0.086, "0 to 0.3 eV": 0.48, "0 to 1.5 eV": 1.13}, "shares_at_the_fermi_level_percent": {"Ti 3d": 59, "Pt 5d": 22, "Hf 5d": 7, "the rest": 12}, "states_at_the_fermi_level_per_eV_per_atom_of_its_element": {"Hf 5d": 0.074, "Ti 3d": 0.64, "Pt 5d": 0.041}}, "ground_state": {"method": "r²SCAN", "program": "our DFT code", "energy_above_hull_meV_per_atom": 9, "magnetic_order": "none"}, "notes_on_the_results": {"notes": ["Within 1.5 eV of the Fermi level the density of states, per eV and atom and averaged over about 0.1 eV, is highest (1.93) at +0.50 eV. It stays above half of that from +0.28 to +0.93 eV. Within 1.5 eV of the Fermi level it is lowest (0.068) at −0.15 eV."]}, "run_times": {"this_property": ["Our DFT code, r²SCAN single point with density of states (8 atoms, 405 k-points, 2,601-point k-mesh for the density of states): 15 s on 16 vCPUs (AMD EPYC)."]}}